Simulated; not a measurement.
{"formula": "Mg2FeO2(BO3)", "space_group": "Pbam", "property": "electric field gradients and quadrupole couplings", "method": {"name": "r²SCAN+U (U = 2.5 eV on Fe)", "program": "dft", "known_error": "In our tests on 74 crystals, none a known magnet or with a U, 83 quadrupole couplings lay typically 10% from the measured ones, but small ones can be far off, and in four salts with nearly degenerate d orbitals Fe's Mössbauer splittings were mostly 1.6 to 3 times too large."}, "notes": ["The gradients are for atoms at rest. Vzz is the tensor's principal value of largest size. A coupling is the size of eQVzz/h, for the isotope's tabulated quadrupole moment Q (Stone, IAEA, INDC(NDS)-0833, 2021). A site's number counts its element's sites in the structure's order.", "The gradients are those of the magnetic state, whose order, uneven filling of the orbitals or slight distortion can give a site a gradient or an asymmetry that the structure's symmetry forbids. Where it makes a site's atoms differ, the largest is given. An NQR line leaves out the hyperfine field of that order, which would split it.", "The remaining notes are on the crystal's structure and ground state.", "In our tests on oxides, the gap in r²SCAN with a U missed measured ones by 0.5 eV on average, and was about as often too wide as too narrow.", "r²SCAN+U can choose the wrong magnetic order, or give one to a crystal that really has none."], "caution": "Some of these results are doubtful; see the notes after them.", "values": {"sites": {"Mg1": {"Vzz_1e21_V_per_m2": -1.7, "asymmetry": 0.12, "isotope": "25Mg", "quadrupole_coupling_size_MHz": 8.18, "highest_NQR_line_MHz": 2.45}, "Mg2": {"Vzz_1e21_V_per_m2": -0.57, "asymmetry": 1.0, "isotope": "25Mg", "quadrupole_coupling_size_MHz": 2.73, "highest_NQR_line_MHz": 0.722}, "Mg3": {"Vzz_1e21_V_per_m2": -2.02, "asymmetry": 0.14, "isotope": "25Mg", "quadrupole_coupling_size_MHz": 9.74, "highest_NQR_line_MHz": 2.91}, "Fe": {"Vzz_1e21_V_per_m2": 6.12, "asymmetry": 0.67}, "B": {"Vzz_1e21_V_per_m2": 2.74, "asymmetry": 0.11, "Vzz_axis": "along c", "isotope": "11B", "quadrupole_coupling_size_MHz": 2.69, "highest_NQR_line_MHz": 1.35}, "O1": {"Vzz_1e21_V_per_m2": 2.07, "asymmetry": 0.87, "isotope": "17O", "quadrupole_coupling_size_MHz": 1.28, "highest_NQR_line_MHz": 0.347}, "O2": {"Vzz_1e21_V_per_m2": 3.82, "asymmetry": 0.96, "isotope": "17O", "quadrupole_coupling_size_MHz": 2.36, "highest_NQR_line_MHz": 0.629}, "O3": {"Vzz_1e21_V_per_m2": 6.25, "asymmetry": 0.87, "isotope": "17O", "quadrupole_coupling_size_MHz": 3.87, "highest_NQR_line_MHz": 1.04}, "O4": {"Vzz_1e21_V_per_m2": 5.73, "asymmetry": 0.34, "isotope": "17O", "quadrupole_coupling_size_MHz": 3.55, "highest_NQR_line_MHz": 1.04}, "O5": {"Vzz_1e21_V_per_m2": 6.24, "asymmetry": 0.41, "isotope": "17O", "quadrupole_coupling_size_MHz": 3.86, "highest_NQR_line_MHz": 1.12}}}, "structure": {"cell": {"a": 9.265, "b": 12.317, "c": 3.007}, "sites": [["Mg", "2a", 0, 0, 0], ["Mg", "2d", 0, 0.5, 0.5], ["Mg", "4g", 0.0019, 0.282, 0], ["Fe", "4h", 0.239, 0.1161, 0.5], ["B", "4h", 0.2261, 0.8601, 0.5], ["O", "4g", 0.107, 0.1432, 0], ["O", "4g", 0.1169, 0.5766, 0], ["O", "4h", 0.1257, 0.3576, 0.5], ["O", "4h", 0.1491, 0.7632, 0.5], ["O", "4h", 0.1491, 0.9566, 0.5]], "relaxed_in": "r²SCAN+U (U = 2.5 eV on Fe)", "starting_structure": "a calculated one from the Materials Project"}, "ground_state": {"method": "r²SCAN+U", "program": "dft", "energy_above_hull_meV_per_atom": 0, "magnetic_order": "antiferromagnetic"}, "notes_on_the_results": {"notes": ["By Löwdin's projections, B's p orbital along the axis of Vzz holds 0.53 electrons, and the two across it 0.64 each on average. These counts move charge from anions to cations, so they compare only between sites with like neighbours, and to about 0.03 electron. In our tests an imbalance of under 0.2 electron followed the gradient poorly.", "Where the asymmetry is near 1, Vzz's sign and axis say little."]}, "run_times": {"this_property": ["r²SCAN+U single point with electric field gradients (36 atoms, 120 k-points, spin-polarised): 69 s on 16 vCPUs (AMD EPYC).", "r²SCAN+U single point (36 atoms, 120 k-points, spin-polarised): 1.7 min on 16 vCPUs (AMD EPYC).", "Together these used 46 vCPU-minutes."]}}